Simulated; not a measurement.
{"formula": "Rb2KCaF5", "space_group": "P4/mmm", "property": "effective masses", "method": {"name": "r²SCAN without spin–orbit coupling or phonons, as the bare bands' conductivity masses, averaged over each edge's carriers at 300 K", "program": "The DFT code and BoltzTraP2 26.3.1", "known_error": "We have no test on bands as narrow as its holes', whose masses depend strongly on the functional, and whose real carriers often hop as small polarons, while in our tests the electrons' masses of 12 semiconductors were 8% off HSE06's."}, "notes": ["A carrier's mass is the harmonic mean over directions.", "The distance to the next band is the least at one k-point, among the states within 0.1 eV of the edge.", "A density-of-states mass gives the effective density of states at 300 K, and can lie under the conductivity mass where a band isn't parabolic.", "Values are capped at 50 mₑ. A heavier mass is only rough, and the interpolation's noise can make it far too light.", "The remaining notes are on the crystal's structure and ground state.", "The gap of a halide in r²SCAN is typically 25 to 35% too narrow, by our tests."], "values": {"electron_mass_mₑ": 0.6, "electron_masses_by_direction_mₑ": {"in the ab plane": 0.55, "along c": 0.74}, "electron_density_of_states_mass_mₑ": 0.59, "effective_density_of_conduction_states_at_300_K_per_cm3": 1.2e+19, "conduction_bottom_at": "Γ", "distance_to_the_next_conduction_band_eV": 1.53, "hole_mass_mₑ": "over 50", "hole_masses_by_direction_mₑ": {"in the ab plane": "over 50", "along c": "over 50"}, "hole_density_of_states_mass_mₑ": 31, "effective_density_of_valence_states_at_300_K_per_cm3": 4.2e+21, "valence_top_at": "A", "distance_to_the_next_valence_band_eV": 0.0}, "structure": {"cell": {"a": 4.349, "c": 9.622}, "sites": [["Rb", "2g", 0, 0, 0.2812], ["K", "1c", 0.5, 0.5, 0], ["Ca", "1d", 0.5, 0.5, 0.5], ["F", "1a", 0, 0, 0], ["F", "2e", 0, 0.5, 0.5], ["F", "2h", 0.5, 0.5, 0.2654]], "relaxed_in": "r²SCAN", "starting_structure": "a calculated one from the Alexandria database"}, "ground_state": {"method": "r²SCAN", "program": "dft", "energy_above_hull_meV_per_atom": 36, "magnetic_order": "none"}, "notes_on_the_results": {"notes": ["Holes, whose edge lies at A: 89 mₑ in the ab plane and 78 along c, with a harmonic mean of 85. Their density-of-states mass, with all bands and valleys, is 30.5 mₑ. At the edge's own wavevector, the next band lies 0.14 eV lower. Among the states within 0.1 eV of the edge, that vertical distance falls to zero."]}, "run_times": {"this_property": ["r²SCAN single point with band energies, 3 runs (9 atoms, 64 k-points): from 14 s (bands at 40 k-points) to 18 s (bands at 72 k-points) on 4 vCPUs (Intel Xeon), summing to 48 s.", "r²SCAN single point with band energies, 2 runs (9 atoms, 64 k-points, bands at 320 k-points): 7 to 8 s each on 16 vCPUs (Intel Xeon).", "BoltzTraP2, band interpolation and Boltzmann transport (9 atoms, 4 bands, 128 irreducible k-points): 3 s on 4 vCPUs (AMD EPYC).", "Together these used 7.4 vCPU-minutes."]}}